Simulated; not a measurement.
{"formula": "C15H17Cl2NO2", "space_group": "P-1", "property": "refractive index and optical absorption", "method": {"name": "r²SCAN+rVV10 by independent particles, moved to HSE06's gap, without excitons, local fields, phonons or spin–orbit coupling", "program": "dft", "known_error": "In our tests on three crystals of molecules or rare-gas atoms the refractive index was 6 to 9% too high, partly because their relaxed cells are denser than the measured ones."}, "notes": ["Local fields, which are strong in a molecule or a molecular ion, would lower the index most along its bonds, and can halve the birefringence, though they hardly changed a carbonate's.", "The onsets rest on HSE06's gap, which is too narrow in such crystals, and leave out excitons, which lower a real edge and so take back much of that error, or reverse it. In our two tests, that gap lay 0.3 and 0.4 eV above the measured edge of absorption.", "Coordinates of k are in the reciprocal axes of the conventional cell.", "The remaining notes are on the crystal's structure and ground state.", "In a crystal of molecules, the gap in r²SCAN+rVV10 was typically 35 to 45% narrower than by G₀W₀ in our tests."], "caution": "Some of these results are doubtful; see the notes after them.", "values": {"refractive_index_at_long_wavelengths": 1.7, "electronic_permittivity": 2.88, "refractive_index_at_589_nm": 1.73, "refractive_index_at_589_nm_by_polarisation": {"nearly perpendicular to the ab plane": 1.56, "at 32° from b": 1.8, "at 18° from a": 1.81}, "birefringence_at_long_wavelengths": 0.225, "birefringence_at_589_nm": 0.25, "abbe_number": 31, "onset_of_direct_absorption_at_1_per_μm_eV": 3.63, "onset_above_band_gap_eV": 0.12, "onset_of_direct_absorption_at_10_per_μm_eV": 4.86, "direct_absorption_at_589_nm_per_μm": 0, "efficiency_of_an_ideal_solar_cell_0.5_μm_thick_by_direct_absorption_percent": 0.7}, "structure": {"cell": {"a": 8.406, "b": 9.664, "c": 9.773, "alpha": 89.15, "beta": 112.7, "gamma": 104.58}, "sites": [["C", "2i", -0.0088, 0.0661, 0.1793], ["C", "2i", 0.0298, 0.6885, 0.843], ["C", "2i", 0.0516, 0.8044, 0.4537], ["C", "2i", 0.1041, 0.8321, 0.8365], ["C", "2i", 0.1465, 0.3556, 0.1692], ["C", "2i", 0.1655, 0.1129, 0.1881], ["C", "2i", 0.2026, 0.3258, 0.7681], ["C", "2i", 0.2276, 0.4693, 0.6964], ["C", "2i", 0.2248, 0.5122, 0.1718], ["C", "2i", 0.2561, 0.2697, 0.5666], ["C", "2i", 0.2459, 0.2564, 0.1845], ["C", "2i", 0.2686, 0.4327, 0.5622], ["C", "2i", 0.3773, 0.3027, 0.8819], ["C", "2i", 0.4359, 0.2399, 0.6572], ["C", "2i", 0.4829, 0.6933, 0.182], ["H", "2i", 0.0671, 0.0448, 0.8097], ["H", "2i", 0.0787, 0.7109, 0.5155], ["H", "2i", 0.1048, 0.6099, 0.8556], ["H", "2i", 0.0954, 0.897, 0.5348], ["H", "2i", 0.1054, 0.3146, 0.819], ["H", "2i", 0.1029, 0.5013, 0.658], ["H", "2i", 0.1324, 0.8251, 0.3874], ["H", "2i", 0.1699, 0.4535, 0.4582], ["H", "2i", 0.1999, 0.2133, 0.4555], ["H", "2i", 0.3319, 0.5566, 0.7742], ["H", "2i", 0.3476, 0.1967, 0.9216], ["H", "2i", 0.3834, 0.2902, 0.1957], ["H", "2i", 0.3998, 0.4953, 0.5696], ["H", "2i", 0.3823, 0.7453, 0.1124], ["H", "2i", 0.4344, 0.3817, 0.9785], ["H", "2i", 0.4134, 0.1236, 0.6598], ["H", "2i", 0.4685, 0.7232, 0.3948], ["O", "2i", 0.1478, 0.6023, 0.1741], ["O", "2i", 0.3893, 0.5412, 0.173], ["N", "2i", 0.1359, 0.214, 0.6435], ["Cl", "2i", 0.2881, -0.0116, 0.2095], ["Cl", "2i", 0.3216, 0.8865, 0.8472]], "relaxed_in": "r²SCAN+rVV10", "starting_structure": "a measured one from the Crystallography Open Database"}, "ground_state": {"method": "r²SCAN+rVV10", "program": "dft", "energy_above_hull_meV_per_atom": 217, "magnetic_order": "none"}, "notes_on_the_results": {"notes": ["Every transition is moved up by 1.06 eV, which makes the least direct gap 3.53 eV, as in HSE06. That is also its band gap, to within 0.02 eV.", "The transition across r²SCAN+rVV10's least direct gap, at the zone-boundary point k = (0.5, 0, 0), is forbidden or nearly so: its Kane energy 2|p|²/m is under 0.01 eV. The first transition at that point whose mean Kane energy is 1 eV or more lies 2.27 eV higher.", "Some polarisation reaches 1 per μm at 3.53 eV, but from 3.96 to 4.59 eV none does, and only at 5.38 eV do they all. The first polarisation lies at 31° from b and the last at 8° from c, 85° apart. In between, the strongest absorption falls back to 0.00 per μm, at 4.09 eV.", "Up to 11 eV, the mean ε₂, smoothed by 0.1 eV, has 5 peaks, of which the lowest in energy and the most prominent are 1.6 at 5.0 eV, 1.9 at 5.3 eV, 2.6 at 6.1 eV and 0.83 at 7.6 eV.", "A weaker band lies below the main absorption, and the onset at 1 per μm may be either's.", "The remaining notes are on the crystal's structure and ground state.", "Its volume ends 7% smaller than in the measured structure from which it began. The calculation leaves out thermal and zero-point expansion."]}, "run_times": {"this_property": ["HSE06 single point with band energies (74 atoms, 18 k-points, bands at 6 k-points): 47 s on 32 vCPUs (Intel Xeon).", "r²SCAN+rVV10 single point with independent-particle optics (74 atoms, 36 k-points, 282 bands, k·p interpolation between the k-points): 39 s on 16 vCPUs (AMD EPYC).", "r²SCAN+rVV10 single point with independent-particle optics (74 atoms, 36 k-points, 1 k-point for the optics, 95 empty bands): 97 s on 16 vCPUs (Intel Xeon).", "Together these used 61 vCPU-minutes."]}}